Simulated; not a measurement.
{"material": "amorphous Si₅₇Y₂₇Zr₁₆ oxide", "nominal_atomic_percent": {"O": 65.1, "Si": 19.9, "Y": 9.42, "Zr": 5.58}, "how_its_cells_were_made": "The learned potential PET-MAD-S 1.6 cooled 6 melts of about 101 atoms (starting temperature 3600 to 4500 K) at 78 to 98 K/ps, with its pressure corrected to DFT's, to 45% of their starting temperature, and then to 300 K in a few ps. VASP, in r²SCAN+rVV10 without spin, then relaxed each glass's atoms and volume at 0 K. Springs kept the hot anions from pairing. So fast a quench leaves more disorder than a real glass has, and the composition may really crystallise or unmix.", "cell": "Number 5 of 6. One cell's values scatter about the glass's.", "atoms_in_the_cell": {"O": 67, "Si": 20, "Y": 10, "Zr": 6}, "structure": {"method": "A learned potential's quench, last relaxed in r²SCAN+rVV10 by our DFT code.", "cubic_cell_side_angstrom": 11.205, "positions_angstrom": {"O": [[3.5, 9.77, 10.18], [0.73, 3.9, 0.08], [5.88, 2.12, 5.28], [0.91, 9.4, 0.53], [1.04, 3.89, 4.94], [1.12, 4.62, 2.45], [3.86, 1.06, 10.96], [10.0, 11.13, 2.41], [8.68, 6.74, 5.17], [4.35, 4.98, 2.06], [5.55, 5.77, 8.08], [1.57, 10.86, 6.21], [10.02, 9.54, 4.8], [5.92, 10.84, 9.98], [3.46, 2.51, 6.65], [6.89, 4.1, 6.64], [3.37, 8.4, 1.6], [8.22, 7.38, 0.65], [6.01, 8.13, 1.74], [6.39, 7.2, 10.09], [2.7, 2.93, 1.11], [7.46, 10.74, 4.46], [4.97, 1.89, 8.57], [8.52, 0.13, 9.38], [0.88, 10.29, 3.39], [5.12, 4.15, 10.58], [10.79, 7.29, 6.73], [3.89, 0.97, 4.48], [0.15, 5.77, 9.64], [7.77, 10.07, 1.08], [4.79, 9.75, 3.5], [9.98, 4.77, 6.29], [0.22, 2.08, 7.0], [3.79, 6.75, 9.98], [7.39, 1.91, 7.56], [5.29, 5.87, 4.41], [11.11, 6.18, 4.28], [7.73, 4.62, 2.39], [7.44, 2.53, 10.6], [10.76, 0.78, 4.97], [9.37, 3.15, 0.92], [2.6, 3.28, 9.1], [3.55, 9.03, 6.1], [4.84, 8.31, 8.16], [2.66, 0.38, 1.97], [6.28, 8.3, 5.92], [7.67, 1.98, 2.37], [2.39, 0.82, 8.52], [9.96, 9.16, 9.27], [8.85, 6.82, 9.16], [8.17, 9.99, 7.28], [3.95, 3.62, 4.29], [4.94, 1.95, 1.96], [0.5, 1.98, 2.16], [5.01, 10.44, 1.12], [8.23, 8.25, 3.05], [9.76, 3.32, 9.51], [9.83, 3.72, 3.45], [7.85, 4.99, 10.66], [1.68, 6.32, 0.38], [8.52, 2.4, 5.26], [10.3, 5.87, 0.97], [10.98, 0.83, 10.96], [2.66, 5.89, 4.05], [10.61, 11.0, 7.63], [1.42, 8.33, 9.08], [5.35, 10.57, 7.02]], "Si": [[7.22, 2.62, 6.12], [4.56, 10.81, 10.81], [3.38, 2.09, 8.26], [4.09, 5.14, 3.65], [4.2, 2.35, 5.24], [0.3, 5.54, 0.02], [8.67, 3.26, 2.43], [8.72, 3.56, 10.67], [1.22, 5.15, 3.98], [0.26, 0.53, 6.47], [4.75, 9.09, 2.02], [3.55, 1.53, 1.28], [9.34, 10.33, 8.4], [7.88, 6.65, 10.41], [5.05, 9.01, 6.69], [5.12, 6.97, 9.09], [10.16, 6.25, 5.69], [1.15, 3.27, 1.59], [10.6, 10.71, 3.87], [7.56, 8.59, 1.59]], "Y": [[0.44, 2.26, 9.36], [2.56, 9.86, 8.04], [2.82, 10.31, 4.37], [6.28, 3.66, 8.85], [8.73, 0.65, 0.42], [9.2, 6.25, 2.72], [5.98, 3.77, 1.27], [3.15, 4.74, 10.74], [6.55, 6.08, 6.02], [5.96, 0.56, 3.38]], "Zr": [[10.45, 3.07, 5.35], [2.31, 8.23, 11.07], [10.78, 7.44, 8.71], [8.11, 9.14, 5.11], [6.66, 0.21, 8.28], [0.68, 11.18, 1.39]]}}, "density": {"method": "The volume that VASP's r²SCAN+rVV10 gave after the learned potential's quench.", "known_error": "It was 4% from the measured density (root mean square) in 45 oxide glasses and dense films.", "g_per_cm3": 3.62}, "thermal_conductivity": {"method": "Calculated by the harmonic theory of Allen and Feldman, in r²SCAN+rVV10 without spin, by our plane-wave PAW DFT code. That relaxed the cell's atoms again at its volume, to 0.003 eV/Å, and found its force constants by perturbation theory, at 500 eV and Γ. They were interpolated to 4×4×4 wavevectors, with the long-ranged forces of the Born charges. A mode's diffusivity sums its couplings to the others by the heat flux, and we gave that sum's delta function a Gaussian's standard deviation of 1.3 meV, which is four spacings of the lower half of the modes. The modes have Bose–Einstein statistics, and the structure is frozen at every temperature. Anharmonicity, the long free paths of sound waves, any electrons' heat and a film's interfaces are left out.", "known_error": "It usually reads low, and it failed its check on films. For about 55 bulk oxide glasses at room temperature, it gave a median 0.8 of the measured value, and 0.65 to 1.1 for eight in ten. About a quarter of those were measured as diffusivities, which we multiplied by our own heat capacities. For 19 oxide and nitride films the median was 0.8 too, but that range was 0.5 to 1.6, and it predicted the changes between one laboratory's films no better than assuming none. In–Zn and In–Ga–Zn oxides read 0.45 to 0.75, and no oxide of Hf or Zr could be checked. Other temperatures are nearly unchecked, and the cold values can be much lower still, as Si₃N₄'s was at 100 K.", "at_300_k_w_per_m_k": 0.693, "along_x_y_and_z_at_300_k_w_per_m_k": [0.759, 0.629, 0.691], "by_temperature_w_per_m_k": {"100 K": 0.381, "150 K": 0.504, "200 K": 0.587, "250 K": 0.648, "300 K": 0.693, "400 K": 0.755, "500 K": 0.794, "600 K": 0.819}}, "dielectric_response": {"method": "Perturbation theory in r²SCAN+rVV10 by our DFT code, on a shifted 2×2×2 mesh, with the ions' part from the harmonic modes at Γ. One soft mode can dominate that part in a cell.", "known_error": "These weren't themselves checked against measurements. In 356 oxide cells both constants were a median 2% above those of a method in VASP, whose static constant erred by about 25% against measured oxides. That one was 1.6 to 1.8 times too high for five of nine films with much La or Zr, and only 0.4 to 0.6 of the four highest measured constants, those of Nb₂O₅, SrTa₂O₆, LaLuO₃ and a bismuth borate.", "electronic_dielectric_constant": 2.99, "static_dielectric_constant": 9.54, "mean_born_charges_e": {"O": -1.96, "Si": 3.3, "Y": 3.71, "Zr": 4.69}}, "run_times": ["r²SCAN+rVV10 relaxation, perturbation theory with a field and Allen–Feldman sums in our DFT code (103 atoms): 605 s on 16 vCPUs (Intel Xeon)."]}